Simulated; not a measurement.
{"formula": "Ti3PdAu", "space_group": "I4mm", "property": "phonon-limited electrical resistivity", "method": {"name": "An attempt at harmonic phonons and their coupling to each spin's electrons by linear response in PBEsol, without spin–orbit coupling", "program": "dft", "known_error": "It leaves out magnons and disorder of the spins, and in our tests it gave 0.24 to 0.79 times the measured resistivities of seven magnets that are ordered at 300 K, and Fe's current a polarisation of 21%, against 77% measured in a film (arXiv:2412.20531)."}, "notes": ["It's in PBEsol since the DFT code's linear response in r²SCAN doesn't take magnets.", "The remaining notes are on the crystal's structure and ground state.", "r²SCAN can give a metal moments that are too large, or that the real one lacks, and can choose the wrong order."], "values": {"resistivity_300K_microohm_cm": null}, "structure": {"cell": {"a": 3.309, "c": 15.204}, "sites": [["Ti", "2a", 0, 0, 0], ["Ti", "2a", 0, 0, 0.2153], ["Ti", "2a", 0, 0, 0.6045], ["Pd", "2a", 0, 0, 0.7973], ["Au", "2a", 0, 0, 0.4085]], "relaxed_in": "r²SCAN", "starting_structure": "a calculated one from the Open Quantum Materials Database"}, "ground_state": {"method": "r²SCAN", "program": "dft", "energy_above_hull_meV_per_atom": 72, "magnetic_order": "antiferromagnetic"}, "notes_on_the_results": {"notes": ["No value is given. PBEsol loses its moments, so the response would be of another state than the ground state's."]}, "run_times": {"this_property": ["PBEsol single point (20 atoms, 32 k-points, spin-polarised): 85 s on 4 vCPUs (Intel Xeon).", "PBEsol single point, 2 runs (20 atoms, 300 k-points): 44 s and 5.4 min (spin-polarised) on 16 vCPUs.", "PBEsol relaxation (20 atoms, 128 k-points, spin-polarised, 8 steps): 6.9 min on 16 vCPUs (Intel Xeon).", "Together these used 3.6 vCPU-hours."]}}